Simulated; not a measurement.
{"formula": "KSr(CO3)F", "space_group": "P-6m2", "property": "Seebeck coefficient against doping and temperature", "of": {"carriers": "electrons"}, "method": {"name": "Boltzmann equation at a constant relaxation time, on r²SCAN's bands with spin–orbit coupling", "program": "The DFT code and BoltzTraP2 26.3.1", "known_error": "In our only tests with gaps over 1 eV in r²SCAN, on three oxides and TiCoSb, whose gaps reach 2.2 eV, it fell short of all 14 measured coefficients, typically by a third."}, "notes": ["BoltzTraP2 interpolated the bands from 60 k-points that symmetry leaves distinct, and misses further points near the edges by about 1 meV.", "Each mass is that of one parabolic band with as many electrons and the same conductivity or Seebeck coefficient.", "The values without an axis are for grains of all orientations side by side.", "While one sign of carrier conducts, the coefficient depends on how the relaxation time changes with energy, and not on its length. The second set of values has scattering in proportion to the density of states, which in doped crystals missed measurements by more, nearly always falling short, and sometimes had the wrong sign.", "The highest power factor is sought among the dopings of 10¹⁷ to 10²¹ per cm³ that give the coefficient the carriers' own sign, and leave the Fermi level within 0.5 eV of the gap.", "Doping only moves the Fermi level in the static crystal's bands, which is crude at 10²¹ per cm³. Phonon drag and polarons are left out, and whether the crystal can be so doped or so heated isn't calculated.", "The remaining notes are on the crystal's structure and ground state.", "The gap in r²SCAN is typically 20 to 30% too narrow, by our tests."], "caution": "Some of these results are doubtful; see the notes after them.", "structure": {"cell": {"a": 5.247, "c": 4.71}, "sites": [["K", "1a", 0, 0, 0], ["Sr", "1d", "1/3", "2/3", 0.5], ["C", "1f", "2/3", "1/3", 0.5], ["O", "3k", 0.8086, 0.1914, 0.5], ["F", "1c", "1/3", "2/3", 0]], "relaxed_in": "r²SCAN", "starting_structure": "a measured one from the Crystallography Open Database"}, "values": {"net_doping_per_cm3": [1e+18, 1e+19, 1e+20, 1e+21], "seebeck_coefficient_microvolt_per_K": {"300 K": [-431, -239, -83, null], "600 K": [-521, -325, -145, null], "900 K": [-574, -377, -189, null]}, "seebeck_coefficient_with_scattering_by_density_of_states_microvolt_per_K": {"300 K": [-382, -195, -57, null], "600 K": [-474, -279, -108, null], "900 K": [-526, -329, -146, null]}, "seebeck_coefficient_by_axis_microvolt_per_K": {"a": {"300 K": [-431, -238, -83, null], "600 K": [-521, -325, -144, null], "900 K": [-574, -376, -188, null]}, "c": {"300 K": [-432, -239, -83, null], "600 K": [-522, -326, -145, null], "900 K": [-575, -378, -190, null]}}, "conductivity_over_relaxation_time_1e18_per_ohm_m_s": {"300 K": [0.045, 0.45, 4.4, null], "600 K": [0.044, 0.44, 4.4, null], "900 K": [0.044, 0.44, 4.3, null]}, "conductivity_over_relaxation_time_by_axis_1e18_per_ohm_m_s": {"a": {"300 K": [0.043, 0.43, 4.2, null], "600 K": [0.042, 0.42, 4.1, null], "900 K": [0.041, 0.41, 4.0, null]}, "c": {"300 K": [0.05, 0.5, 4.9, null], "600 K": [0.049, 0.49, 4.9, null], "900 K": [0.049, 0.49, 4.8, null]}}, "fermi_level_above_the_conduction_band_bottom_eV": {"300 K": [-0.06, 0.0, 0.12, null], "600 K": [-0.18, -0.06, 0.1, null], "900 K": [-0.32, -0.14, 0.07, null]}, "conductivity_mass_in_electron_masses": {"300 K": [0.62, 0.62, 0.64, null], "600 K": [0.63, 0.64, 0.65, null], "900 K": [0.65, 0.65, 0.66, null]}, "seebeck_mass_in_electron_masses": {"300 K": [0.62, 0.62, 0.62, null], "600 K": [0.62, 0.62, 0.62, null], "900 K": [0.62, 0.62, 0.63, null]}, "highest_power_factor_over_relaxation_time_1e10_W_per_m_K2_s": {"300 K": 3.3, "600 K": 9.2, "900 K": 17}, "doping_at_that_power_factor_per_cm3": {"300 K": 4e+19, "600 K": 1e+20, "900 K": 2e+20}, "seebeck_coefficient_at_that_power_factor_microvolt_per_K": {"300 K": -128, "600 K": -132, "900 K": -135}, "gap_of_these_bands_eV": 4.72}, "ground_state": {"method": "r²SCAN", "program": "dft", "energy_above_hull_meV_per_atom": 8, "magnetic_order": "none"}, "notes_on_the_results": {"notes": ["The bands have a gap of 4.72 eV, against a gap of 4.72 eV without spin–orbit coupling.", "Within 0.3 eV of their bottom, the conduction bands have minima at Γ (one valley).", "A null Seebeck coefficient at one doping is where the Fermi level would lie over 0.5 eV beyond the gap, which wasn't calculated."]}, "run_times": {"this_property": ["r²SCAN+SOC single point with band energies, 2 runs (7 atoms, 5×5×5 k-mesh): 8 s (bands at 40 k-points) and 12 s (bands at 52 k-points) on 16 vCPUs (AMD EPYC).", "BoltzTraP2, band interpolation and Boltzmann transport (7 atoms, 4 bands, 60 irreducible k-points): 4 s on 4 vCPUs (AMD EPYC).", "BoltzTraP2, band interpolation and search for valleys (7 atoms, 4 bands, 60 irreducible k-points): 2 s on 4 vCPUs (AMD EPYC).", "Together these used 5.7 vCPU-minutes."]}}